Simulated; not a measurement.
{"title": "Cl* + H* → HCl(g), at neighbouring atoms of two dimers in one row (Ge–Cl and Ge–H) on otherwise H-covered Ge(001)-2×1", "sort": "recombinative desorption", "process": "epitaxy on Ge from the vapour, or its doping, pretreatment or contamination", "equation": "Cl* + H* → HCl(g)", "surface": "H-covered Ge(001)-2×1: rows of dimers, eight to a cell. Each dangling bond bears H, except at the reacting site. The site is neighbouring atoms of two dimers in one row (Ge and Ge), of which the first bears Cl and the second H. In the equation, * marks a group on the surface.", "series": [{"series": "recombinative desorption, as the crystal changes (reaction: Cl* + H* → HCl(g); face: (001)-2×1; cover of the other sites: H; site: neighbouring atoms of two dimers in one row)", "what_changes": "the crystal", "here": "Ge, at neighbouring atoms of two dimers in one row (Ge–Cl and Ge–H)"}, {"series": "recombinative desorption, as the reaction changes (crystal: Ge; face: (001)-2×1; cover of the other sites: H; site: neighbouring atoms of two dimers in one row)", "what_changes": "the reaction", "here": "Cl* + H* → HCl(g), at neighbouring atoms of two dimers in one row (Ge–Cl and Ge–H)"}, {"series": "recombinative desorption, as the site changes (reaction: Cl* + H* → HCl(g); crystal: Ge; face: (001)-2×1; cover of the other sites: H)", "what_changes": "the site", "here": "at neighbouring atoms of two dimers in one row (Ge–Cl and Ge–H)"}, {"series": "recombinative desorption, as the cover of the other sites changes (reaction: Cl* + H* → HCl(g); crystal: Ge; face: (001)-2×1; at neighbouring atoms of two dimers in one row (Ge–Cl and Ge–H))", "what_changes": "the cover of the other sites", "here": "H"}, {"series": "recombinative desorption, as the crystal changes (reaction: Cl* + H* → HCl(g); face: (001)-2×1; cover of the other sites: H; strain: that of growth on Ge; at neighbouring atoms of two dimers in one row (Ge–Cl and Ge–H))", "what_changes": "the crystal", "here": "Ge"}, {"series": "recombinative desorption, as the site's atoms change (reaction: Cl* + H* → HCl(g); crystal: Ge; face: (001)-2×1; cover of the other sites: H; site: neighbouring atoms of two dimers in one row)", "what_changes": "the site's atoms", "here": "at neighbouring atoms of two dimers in one row (Ge–Cl and Ge–H)"}, {"series": "recombinative desorption, as the strain changes (reaction: Cl* + H* → HCl(g); crystal: Ge; face: (001)-2×1; cover of the other sites: H; at neighbouring atoms of two dimers in one row (Ge–Cl and Ge–H))", "what_changes": "the strain", "here": "none"}, {"series": "recombinative desorption, as the top layers change (reaction: Cl* + H* → HCl(g); crystal: Ge; face: (001)-2×1; cover of the other sites: H; site: neighbouring atoms of two dimers in one row)", "what_changes": "the top layers", "here": "the crystal's own, at neighbouring atoms of two dimers in one row (Ge–Cl and Ge–H)"}, {"series": "recombinative desorption, as a guest atom changes (reaction: Cl* + H* → HCl(g); crystal: Ge; face: (001)-2×1; cover of the other sites: H; at neighbouring atoms of two dimers in one row (Ge–Cl and Ge–H))", "what_changes": "a guest atom", "here": "none"}], "method": {"slab": "The slab has 7 atomic layers, and was built at the bulk's r²SCAN+rVV10 lattice constants. Its lowest two layers are held, as is the underside's ending of H. The top's reconstruction and cover were chosen, and weren't tested against others. For this record DFT relaxed all but the 64 held atoms of the slab's 160 (Ge₁₁₂H₄₇Cl), in a periodic cell of 16.00 by 16.00 Å at 90° (2.56 nm²) that is 25 Å high.", "dft": "Plane-wave PAW DFT in our DFT code, with a cutoff of 510 eV (around which the plane waves fade out), the single k-point (0.25, 0.25), Gaussian smearing of 0.02 eV and a dipole correction. Each gas is one molecule in a box, at the same cutoff. Structures were converged on r²SCAN+rVV10's own forces, to 0.03 eV/Å unless a doubt says otherwise, by our optimiser, in which a learned potential only chooses the next point. Each energy is then a single point with a search for lower electronic states, magnetic ones included. The values in HSE06-D3(BJ), rev-vdW-DF2 and RPBE are such single points on r²SCAN+rVV10's structures, and not those methods' own minima or saddles. RPBE has no dispersion term, so can put a state that dispersion binds, as it does a large adsorbed molecule, far too high.", "search": "Paths were searched with the potential PET-MAD (PET-MAD-S 1.6, learned from r²SCAN without spin), with D3(BJ) added. From 1 choice of reacting atoms it relaxed 95 poses with the bonds half made, tried to climb from 1 of them to saddles, and drove the bonds from 10 other starts, and found 11 paths, repeats included. One of the lowest paths was then tried in DFT. A lower path, or another reaction altogether, may exist.", "clusters": "A value “on a cluster” is the slab's in HSE06-D3(BJ), plus the named method's less HSE06-D3(BJ)'s on H15ClGe9, which is cut from each structure around the reacting atoms, with H on its 12 cut bonds. A gas is its own cluster. Those runs are our DFT code's, all-electron and scalar-relativistic, with the functionals in x2c-TZVPPall with added diffuse functions, and with no counterpoise correction. Whatever the cluster leaves out, such as most of a molecule's binding by dispersion, stays the hybrid's. As a test of the cut, the change from r²SCAN+rVV10 to HSE06-D3(BJ) in the reaction energy differs by 0.01 eV between cluster and slab, or 0% of that value.", "zero_point_terms": "They are harmonic, from the vibrations of 11 atoms at and around the reacting bonds, with all the others held. Each is for r²SCAN+rVV10's own states, and needn't suit a method whose value is between others."}, "known_errors": ["This sort of step missed our check against measurements. Against 6 measured barriers to the desorption of H₂ from Si, Ge and diamond, and of HCl and HBr from Ge, with zero-point terms added and the lowest of our mechanisms for each, r²SCAN+rVV10 was off by 0.33 eV on average (15% of their mean size), and too high in 4. On the same structures the error was 0.34 eV (15%) in HSE06-D3(BJ), 0.43 eV (19%) in rev-vdW-DF2, 0.49 eV (21%) in RPBE. Of 8 differences over 0.3 eV between those cases, r²SCAN+rVV10 had the right sign in 8, and was off by 0.63 eV (39%) on average. Most of the references rest on desorption peaks with an assumed prefactor, and are uncertain by about 15%. The largest misses, on diamond, are each for one mechanism. ", "In 94 random steps of this kind, a second search with two to four times the tries found a path more than 0.1 eV lower, or one with no barrier, in 6, where barriers averaged 1.0 eV. Six slower ones hadn't ended, and neither search can find a mechanism that wasn't among its routes.", "On our structures, mostly of non-metals, VASP's single points repeated 133 of r²SCAN+rVV10's barriers to 0.008 eV on average (1% of their mean size), and 159 reaction energies to 0.012 eV (1%). A finer k-mesh moved such values by under 0.01 eV on average (under 1%), and by 0.17 eV at most.", "Energies are electronic ones, extrapolated to no smearing, with no zero-point, thermal or entropy terms and no spin–orbit coupling. They hold for this slab and coverage, and the slab's size wasn't varied for this case."], "reacting_bonds": {"site_and_mechanism": "the two groups join and leave", "bonds_to_form": ["Cl160–H159"], "bonds_to_break": ["Ge15–H159"], "bonds_free_to_break_or_stay": ["Ge11–Cl160"]}, "outcome": "No saddle was found. The atoms were dragged into the product's bonding, and fell out of it when they were let go. So as far as it was followed, the step needs only the rise to the products apart. The rest of the way to the gas wasn't calculated.", "values": [{"quantity": "rise with no saddle", "definition": "The energy of the products apart less that of the surface before the step. r²SCAN+rVV10 found no saddle on the way. The other methods didn't test for one.", "eV": {"r²SCAN+rVV10": 2.36, "HSE06-D3(BJ)": 2.35, "rev-vdW-DF2": 1.92, "RPBE": 1.66, "ωB97M-V on a cluster": 2.46}, "agreement": "The slab's 3 methods with dispersion span 0.44 eV, or 19% of r²SCAN+rVV10's value.", "zero_point_term_to_add_eV": {"r²SCAN+rVV10": -0.06}}, {"quantity": "reaction energy", "definition": "The energy of the products apart less that of the surface before the step. It's negative where the step releases energy. The surface after is the lowest of 3 relaxed forms.", "eV": {"r²SCAN+rVV10": 2.36, "HSE06-D3(BJ)": 2.35, "rev-vdW-DF2": 1.92, "RPBE": 1.66, "ωB97M-V on a cluster": 2.46}, "agreement": "The slab's 3 methods with dispersion agree on the sign, and span 0.44 eV, or 19% of r²SCAN+rVV10's value. RPBE, without dispersion, has the same sign as r²SCAN+rVV10.", "zero_point_term_to_add_eV": {"r²SCAN+rVV10": -0.06}}], "states": {"about": "All of these are r²SCAN+rVV10's, unless a key names another method. An atom's number is its place in the cell, and a bonded neighbour is any atom within about 1.3 times the sum of the covalent radii, which at a saddle can be a mere contact. Energies count from the surface before the step, with any arriving gas far away. Stiff vibrations are the harmonic ones above 1300 cm⁻¹, of the atoms around the reacting bonds alone. Bader's charges are left out where their basins were doubtful, and on a slab with covalent bonds between like atoms, where their signs can mislead. Löwdin's are on another scale, and are too positive by the electrons that their orbitals miss, as their mean shows. A slab's gap and edges are those of the whole thin slab at its k-points, surface states and underside included, so they aren't the material's own. Those points omit Γ, so they can overstate even the slab's gap, and serve only to compare states. Where a molecule has no bound empty level, its LUMO is a state of its box. The dipole is the whole cell's, and is positive where its positive end is on top.", "in_order": [{"state": "the surface before the step", "is": "a minimum", "energy_eV": 0.0, "lengths_Å": {"Cl160–H159": 4.04, "Ge15–H159": 1.54, "Ge11–Cl160": 2.19}, "stiff_vibrations_per_cm": [2055, 2063, 2066], "bonded_neighbours_Å": {"Ge11": "Cl160 2.19, Ge23 2.45, Ge27 2.45, Ge12 2.50", "Ge15": "H159 1.54, Ge27 2.45, Ge31 2.45, Ge16 2.49", "H159": "Ge15 1.54", "Cl160": "Ge11 2.19"}, "loewdin_charges_e": {"Ge11": 0.31, "Ge15": 0.1, "H159": -0.01, "Cl160": -0.28, "mean of all atoms": 0.03}, "gap_eV": {"r²SCAN+rVV10": 1.78, "HSE06-D3(BJ)": 2.17}, "band_edges_from_the_vacuum_eV": {"r²SCAN+rVV10": {"highest_filled": -5.26, "lowest_empty": -3.49}, "HSE06-D3(BJ)": {"highest_filled": -5.44, "lowest_empty": -3.27}}, "dipole_e_Å": -0.03}, {"state": "the path's start", "is": "a minimum", "energy_eV": 0.0, "lengths_Å": {"Cl160–H159": 4.04, "Ge15–H159": 1.54, "Ge11–Cl160": 2.19}}, {"state": "the path's end", "is": "no minimum, but the point to which the atoms were dragged", "energy_eV": 2.17, "lengths_Å": {"Cl160–H159": 1.28, "Ge15–H159": 3.34, "Ge11–Cl160": 4.12}}, {"state": "the surface after the step", "is": "a minimum", "stiff_vibrations_per_cm": [2024, 2050], "bonded_neighbours_Å": {"Ge11": "Ge27 2.51, Ge23 2.52, Ge12 2.58", "Ge15": "Ge27 2.42, Ge31 2.43, Ge16 2.51"}, "loewdin_charges_e": {"Ge11": -0.1, "Ge15": 0.18, "mean of all atoms": 0.03}, "gap_eV": {"r²SCAN+rVV10": 0.87, "HSE06-D3(BJ)": 1.2}, "band_edges_from_the_vacuum_eV": {"r²SCAN+rVV10": {"highest_filled": -5.06, "lowest_empty": -4.19}, "HSE06-D3(BJ)": {"highest_filled": -5.19, "lowest_empty": -3.99}}, "dipole_e_Å": 0.12}, {"state": "the leaving gas", "is": "a molecule of HCl", "lengths_Å": {"Cl160–H159": 1.28}, "stiff_vibrations_per_cm": [2971], "bonded_neighbours_Å": {"H159": "Cl160 1.28", "Cl160": "H159 1.28"}, "loewdin_charges_e": {"H159": 0.28, "Cl160": -0.19, "mean of all atoms": 0.05}, "homo_lumo_gap_eV": {"r²SCAN+rVV10": 7.77, "HSE06-D3(BJ)": 8.29}}]}, "structures": {"about": "Positions in Å of the reacting groups and the atoms that hold them, with the vacuum along +z. The slab is periodic in its plane, so two bonded atoms may be printed a cell apart. The minima and saddles are r²SCAN+rVV10's.", "the path's start": "Ge11 8.77 8.00 15.26; Ge12 11.28 8.00 15.33; Ge15 8.76 12.01 15.34; Ge16 11.25 12.00 15.34; Ge23 8.11 5.97 14.06; Ge27 8.11 10.03 14.06; Ge31 8.12 14.00 14.07; H159 8.21 12.00 16.78; Cl160 7.99 8.00 17.31", "the surface after the step": "Ge11 8.61 7.94 15.79; Ge12 11.16 7.97 15.40; Ge15 8.84 11.90 14.91; Ge16 11.32 11.98 15.27; Ge23 8.14 6.09 14.14; Ge27 8.07 9.75 14.13; Ge31 8.09 14.03 14.02"}, "run_times": ["relaxations with the learned potential PET-MAD and D3(BJ) (160 atoms): 21 s on 8 vCPUs (AMD EPYC).", "search for the step's paths with the learned potential PET-MAD and D3(BJ) (160 atoms): 601 s on 16 vCPUs (Intel Xeon).", "r²SCAN+rVV10 relaxation in our DFT code, with the learned potential PET-MAD choosing the steps, 6 runs (158 to 160 atoms): 93 to 540 s each on 16 vCPUs (AMD EPYC).", "r²SCAN+rVV10 single point in our DFT code, with a search for lower electronic states, 8 runs (158 to 160 atoms): 233 to 984 s each on 16 vCPUs (AMD EPYC, Intel Xeon).", "r²SCAN+rVV10 search for saddles and their ends in our DFT code, with the learned potential PET-MAD choosing the steps (160 atoms): 11,160 s on 16 vCPUs (Intel Xeon).", "r²SCAN+rVV10 relaxation of a molecule in our DFT code, with the learned potential PET-MAD choosing the steps (2 atoms): 24 s on 8 vCPUs (AMD EPYC).", "r²SCAN+rVV10 single point of a molecule in our DFT code, with a search for lower electronic states (2 atoms): 24 s on 8 vCPUs (AMD EPYC).", "rev-vdW-DF2 single point of a molecule in our DFT code, with a search for lower electronic states (2 atoms): 15 s on 8 vCPUs (Intel Xeon).", "RPBE single point of a molecule in our DFT code, with a search for lower electronic states (2 atoms): 7 s on 8 vCPUs (Intel Xeon).", "HSE06-D3(BJ) single point of a molecule in our DFT code, with a search for lower electronic states (2 atoms): 13 s on 8 vCPUs (AMD EPYC).", "rev-vdW-DF2 single point in our DFT code, with a search for lower electronic states, 2 runs (158 to 160 atoms): 122 to 142 s each on 16 vCPUs (AMD EPYC).", "RPBE single point in our DFT code, with a search for lower electronic states, 2 runs (158 to 160 atoms): 121 to 127 s each on 16 vCPUs (AMD EPYC).", "HSE06-D3(BJ) single point in our DFT code, with a search for lower electronic states, 2 runs (158 to 160 atoms): 35 to 38 s each on one H200.", "r²SCAN+rVV10 force constants by finite differences in our DFT code, 2 runs (158 to 160 atoms): 1,075 to 1,534 s each on 16 vCPUs (AMD EPYC).", "r²SCAN+rVV10 force constants by finite differences in our DFT code (2 atoms): 34 s on 8 vCPUs (Intel Xeon).", "single points of a molecule or a capped cluster in HSE06-D3(BJ), ωB97M-V, r²SCAN+rVV10, in a triple-zeta basis, in our DFT code (25 atoms): 17 s on 16 vCPUs (AMD EPYC).", "single points of a molecule or a capped cluster in HSE06-D3(BJ), ωB97M-V, r²SCAN+rVV10, in a triple-zeta basis, in our DFT code, 2 runs (2 to 23 atoms): 4 to 23 s each on 8 vCPUs (AMD EPYC)."]}